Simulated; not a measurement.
{"material": "amorphous Al₀.₈La₀.₂O₁.₅ on monolayer WSe₂", "family": "amorphous insulators on monolayer channels", "design": {"channel": "WSe2", "host": "Al", "guest": "La", "share": 0.2, "nitrogen": 0}, "what": "one periodic stack of amorphous Al₀.₈La₀.₂O₁.₅ and monolayer WSe₂, with two interfaces", "formula": "Al43La11W12H8O85Se24", "method": "A stack is periodic, with one perfect trigonal prismatic sheet of 12 formula units between the two faces of a film of the insulator. The film was melted and quenched alone by the learned potential PET-MAD, with every mass set to 25 u, and four hydrogens on each face, which extra anions balance (two H₂O in an oxide). Restraints kept it within 21 Å, the anions apart, and each hydrogen on an anion near its face. That potential, with D3's dispersion, laid the sheet on the film and set the stack's height. Then r²SCAN+rVV10 relaxed its atoms for up to about eight steps at Γ, and r²SCAN at one other k-point lined up the sheet and the film's middle by the potentials at their atoms. The insulator's edges are medians over 6 cells of the glass alone, which PET-MAD quenched and r²SCAN relaxed. They are from PBE0 with 1/ε∞ of exact exchange, in one snapshot of PET-MAD's zero-point and 300 K vibrations. The sheet is cut from the 2H crystal, as r²SCAN+rVV10 relaxes that. Its edges are the free sheet's in HSE06, each moved as spin–orbit coupling moves r²SCAN's. The code is our DFT code, but for the crystal, the spin–orbit shifts and the glass's ε∞, which are VASP's.", "check_against_measurements": {"summary": "This method failed its check, against 20 barriers for holes by photoemission on MoS₂ and WS₂ of one or more layers. A change of insulator was 1.31 eV off (root mean square), where 0.5 was allowed and predicting no change gives 1.28. The values were 1.0 eV off, and the worst, one each of TiO₂ and ZnO, 2.5 eV. Three changes of channel on silica were 0.95 eV off, against 0.57. Six conduction edges by internal photoemission were from 0.4 eV too low to 1.4 eV too high. These figures are from before hydrogen was tethered to the anions in the melt. The channel's gap, which the barrier for electrons subtracts, is unchecked, as are the density, the permittivity and the bonds.", "properties": {}}, "caveats": ["The barriers rest on the dipoles of the film's faces, which the potential and the assumed amount of hydrogen set, and the standard errors leave that out. The potential feels no long-range field, and nothing keeps a film unpolarised. So a stack's barriers are for the film's middle, between faces whose own can differ by 2 eV. An insulator that is grown on a sheet may meet it quite differently, and its screening of the sheet's gap isn't included.", "A stack has a gap if r²SCAN gives it over 0.3 eV at its one k-point. The others are averaged in, and the mean is unsound if they are the majority.", "By our own rule, a cell is partly crystallised if its cations' strongest Bragg peak is over half a perfect crystal's. Glassy ones have 0.15 to 0.4 of it, and some lie between.", "The hybrid's gaps of these glasses can miss those of real films by about 2 eV either way. Silica's is 9.9 eV against a measured 8.9 (Afanas'ev and Stesmans, 2000).", "The quick quench leaves defects in some films, such as molecules of water, or silicon with under four anions."], "this_stack": {"electron_barrier_ev": 2.704, "hole_barrier_ev": 2.257, "r2scan_gap_at_one_k_point_ev": 2.222}, "mean_of_all_stacks": {"electron_barrier_ev": 1.882, "hole_barrier_ev": 3.079, "percent_with_a_gap": 100.0}, "partly_crystallised": false, "strongest_bragg_peak_of_the_cations": 0.166, "closest_pair_across_without_hydrogen": {"atoms": "Se–O", "angstrom": 2.97}, "hydrogens_on_no_anion": 0, "oxygens_with_two_or_more_hydrogens": 0, "quench_ps": 15.3, "structure_from_learned_potential": {"lattice_angstrom": [[11.424, 0.0, 0.0], [-5.712, 9.894, 0.0], [0.0, 0.0, 26.208]], "sites_fractional": [["W", 0.1717, 0.667, 0.0495], ["Se", 0.838, 0.3335, 0.985], ["Se", 0.8384, 0.3338, 0.1129], ["W", 0.3396, 0.0003, 0.0504], ["Se", 0.0043, 0.6646, 0.9862], ["Se", 0.0043, 0.667, 0.1128], ["W", 0.1737, 0.1692, 0.0493], ["Se", 0.8382, 0.8324, 0.9855], ["Se", 0.8384, 0.8353, 0.1095], ["W", 0.339, 0.5013, 0.0494], ["Se", 0.0073, 0.1713, 0.9858], ["Se", 0.0044, 0.1674, 0.1119], ["W", 0.5046, 0.8339, 0.0483], ["Se", 0.1728, 0.5018, 0.9858], ["Se", 0.1721, 0.5011, 0.113], ["W", 0.5054, 0.3353, 0.0499], ["Se", 0.1756, 0.0011, 0.9869], ["Se", 0.1711, 0.0005, 0.1128], ["W", 0.6698, 0.6654, 0.0484], ["Se", 0.34, 0.3352, 0.986], ["Se", 0.3388, 0.335, 0.1133], ["W", 0.8385, 0.0025, 0.0477], ["Se", 0.5042, 0.6665, 0.985], ["Se", 0.5061, 0.6689, 0.1122], ["W", 0.6721, 0.1677, 0.0491], ["Se", 0.3371, 0.8346, 0.9855], ["Se", 0.3395, 0.8331, 0.113], ["W", 0.8377, 0.4995, 0.0491], ["Se", 0.5036, 0.1679, 0.987], ["Se", 0.5066, 0.1684, 0.1133], ["W", 0.0064, 0.8328, 0.0487], ["Se", 0.6711, 0.4993, 0.9853], ["Se", 0.6726, 0.502, 0.1127], ["W", 0.0056, 0.336, 0.0491], ["Se", 0.6712, 0.0013, 0.9848], ["Se", 0.6722, 0.0003, 0.1117], ["Al", 0.1846, 0.5869, 0.6468], ["O", 0.7569, 0.804, 0.5755], ["O", 0.8226, 0.7849, 0.2219], ["O", 0.8081, 0.1952, 0.542], ["O", 0.3367, 0.2431, 0.5222], ["O", 0.7222, 0.7861, 0.6938], ["La", 0.8301, 0.9925, 0.7433], ["O", 0.8685, 0.671, 0.6424], ["O", 0.6001, 0.3342, 0.2669], ["Al", 0.4516, 0.2452, 0.5695], ["O", 0.307, 0.4639, 0.4919], ["O", 0.2551, 0.8436, 0.4081], ["O", 0.506, 0.0902, 0.7774], ["O", 0.1999, 0.7018, 0.6961], ["Al", 0.0298, 0.0322, 0.4546], ["O", 0.0609, 0.5765, 0.6042], ["O", 0.3597, 0.4385, 0.5946], ["Al", 0.1704, 0.6717, 0.3965], ["O", 0.3858, 0.5296, 0.8498], ["Al", 0.3945, 0.9779, 0.4397], ["Al", 0.8277, 0.979, 0.3703], ["O", 0.9949, 0.0426, 0.3886], ["Al", 0.166, 0.4389, 0.4536], ["Al", 0.6068, 0.0674, 0.3687], ["Al", 0.3413, 0.5424, 0.3604], ["O", 0.998, 0.6309, 0.3925], ["Al", 0.2178, 0.9849, 0.6168], ["Al", 0.5768, 0.0934, 0.7127], ["O", 0.9825, 0.8839, 0.7239], ["O", 0.2794, 0.6549, 0.3524], ["O", 0.4836, 0.6163, 0.4053], ["O", 0.3492, 0.7063, 0.6285], ["Al", 0.0996, 0.1207, 0.8423], ["La", 0.1087, 0.7657, 0.5073], ["O", 0.2165, 0.4058, 0.3939], ["Al", 0.6957, 0.4866, 0.7975], ["La", 0.5219, 0.6687, 0.6111], ["O", 0.7116, 0.5659, 0.3789], ["La", 0.4725, 0.3188, 0.3458], ["O", 0.6121, 0.5991, 0.4952], ["O", 0.1205, 0.012, 0.8027], ["O", 0.7799, 0.5713, 0.8516], ["O", 0.9897, 0.4927, 0.8663], ["O", 0.0864, 0.2721, 0.5552], ["O", 0.9934, 0.3153, 0.4591], ["Al", 0.8705, 0.6178, 0.3492], ["O", 0.4831, 0.9505, 0.3306], ["O", 0.0273, 0.0028, 0.8917], ["Al", 0.3309, 0.2164, 0.456], ["Al", 0.4525, 0.9659, 0.5527], ["O", 0.7562, 0.1708, 0.7087], ["O", 0.5634, 0.026, 0.4327], ["Al", 0.7721, 0.3351, 0.7233], ["O", 0.5399, 0.8769, 0.5504], ["Al", 0.9486, 0.6242, 0.851], ["O", 0.8969, 0.4584, 0.6878], ["Al", 0.0756, 0.2836, 0.7603], ["Al", 0.5973, 0.6457, 0.73], ["O", 0.2425, 0.178, 0.3433], ["Al", 0.1828, 0.7309, 0.7586], ["Al", 0.3553, 0.371, 0.8167], ["O", 0.5419, 0.7088, 0.7772], ["O", 0.8505, 0.4687, 0.3224], ["O", 0.1578, 0.5869, 0.4534], ["La", 0.2618, 0.9838, 0.8545], ["O", 0.748, 0.3644, 0.7878], ["Al", 0.9482, 0.2053, 0.5119], ["O", 0.4267, 0.7168, 0.2657], ["O", 0.2255, 0.8221, 0.2945], ["O", 0.241, 0.8933, 0.7772], ["O", 0.9885, 0.3687, 0.7749], ["O", 0.8668, 0.648, 0.5384], ["Al", 0.13, 0.2264, 0.3714], ["O", 0.055, 0.7846, 0.8788], ["Al", 0.1673, 0.9785, 0.7385], ["O", 0.7442, 0.3939, 0.4892], ["O", 0.148, 0.4251, 0.6639], ["O", 0.2402, 0.6271, 0.7924], ["Al", 0.4082, 0.6847, 0.8142], ["O", 0.9965, 0.1748, 0.8155], ["Al", 0.5496, 0.9977, 0.8222], ["Al", 0.7321, 0.3159, 0.2949], ["La", 0.6873, 0.8611, 0.5001], ["O", 0.7363, 0.8368, 0.4069], ["O", 0.4533, 0.3707, 0.431], ["La", 0.1519, 0.9454, 0.3621], ["O", 0.656, 0.7173, 0.3105], ["Al", 0.2619, 0.3447, 0.5438], ["O", 0.4894, 0.9407, 0.686], ["O", 0.0215, 0.6375, 0.7879], ["O", 0.5564, 0.5552, 0.2212], ["O", 0.1699, 0.1954, 0.4458], ["Al", 0.4737, 0.2252, 0.7561], ["La", 0.8305, 0.2534, 0.8458], ["O", 0.3223, 0.9156, 0.5987], ["Al", 0.8892, 0.7719, 0.5846], ["O", 0.8019, 0.3761, 0.599], ["Al", 0.0701, 0.518, 0.807], ["O", 0.7777, 0.1017, 0.366], ["O", 0.5686, 0.1106, 0.8741], ["O", 0.0326, 0.2551, 0.3274], ["O", 0.3399, 0.9279, 0.5017], ["O", 0.7274, 0.6008, 0.7455], ["O", 0.4352, 0.8368, 0.841], ["Al", 0.5062, 0.623, 0.2707], ["Al", 0.649, 0.6786, 0.377], ["O", 0.7147, 0.0433, 0.8075], ["O", 0.0145, 0.1754, 0.7074], ["O", 0.9267, 0.7792, 0.3217], ["O", 0.3216, 0.1638, 0.6155], ["La", 0.939, 0.286, 0.6317], ["O", 0.3085, 0.1589, 0.7364], ["O", 0.6457, 0.2391, 0.3556], ["O", 0.9102, 0.0424, 0.4921], ["Al", 0.3684, 0.7959, 0.3059], ["Al", 0.3296, 0.847, 0.6598], ["Al", 0.703, 0.5173, 0.5192], ["O", 0.8484, 0.9831, 0.3016], ["Al", 0.9002, 0.5336, 0.6285], ["O", 0.0666, 0.9037, 0.4562], ["Al", 0.8745, 0.157, 0.3035], ["Al", 0.7142, 0.2837, 0.5453], ["O", 0.539, 0.1506, 0.5554], ["O", 0.5957, 0.4031, 0.5652], ["O", 0.7926, 0.2195, 0.2684], ["O", 0.4821, 0.5363, 0.6866], ["O", 0.271, 0.2331, 0.8575], ["Al", 0.4645, 0.5127, 0.4594], ["O", 0.3624, 0.1072, 0.4198], ["O", 0.5903, 0.2595, 0.7053], ["O", 0.2501, 0.367, 0.7676], ["O", 0.0661, 0.8914, 0.5806], ["Al", 0.8213, 0.8209, 0.2853], ["O", 0.2189, 0.9336, 0.6794], ["La", 0.8452, 0.3761, 0.414], ["O", 0.5101, 0.3749, 0.7945], ["O", 0.4134, 0.4885, 0.3145], ["La", 0.2951, 0.3283, 0.6738], ["Al", 0.8482, 0.734, 0.7017], ["H", 0.6076, 0.4034, 0.2435], ["H", 0.8509, 0.8555, 0.1971], ["H", 0.6448, 0.6216, 0.2087], ["H", 0.155, 0.7608, 0.272], ["H", 0.0085, 0.8348, 0.887], ["H", 0.5665, 0.0797, 0.9086], ["H", 0.0086, 0.0302, 0.9239], ["H", 0.4084, 0.5376, 0.8856]]}, "structure_after_r2scan": {"lattice_angstrom": [[11.424, 0.0, 0.0], [-5.712, 9.894, 0.0], [0.0, 0.0, 26.208]], "sites_fractional": [["W", 0.1964, 0.6905, 0.0556], ["Se", 0.8621, 0.357, 0.9914], ["Se", 0.8632, 0.3576, 0.1192], ["W", 0.3644, 0.0245, 0.056], ["Se", 0.0295, 0.6879, 0.9918], ["Se", 0.0293, 0.6914, 0.1191], ["W", 0.1976, 0.1917, 0.0547], ["Se", 0.8615, 0.8549, 0.9909], ["Se", 0.8645, 0.8608, 0.1149], ["W", 0.3629, 0.5246, 0.0556], ["Se", 0.0322, 0.1952, 0.9909], ["Se", 0.0295, 0.1908, 0.118], ["W", 0.5302, 0.8578, 0.0545], ["Se", 0.1972, 0.5254, 0.9914], ["Se", 0.1963, 0.5243, 0.1196], ["W", 0.5301, 0.3586, 0.0559], ["Se", 0.2007, 0.0248, 0.9915], ["Se", 0.196, 0.0241, 0.1187], ["W", 0.6944, 0.689, 0.0546], ["Se", 0.3647, 0.3592, 0.9915], ["Se", 0.3623, 0.3575, 0.1195], ["W", 0.8632, 0.0267, 0.0532], ["Se", 0.5282, 0.6897, 0.9909], ["Se", 0.5303, 0.6921, 0.1189], ["W", 0.6963, 0.1907, 0.0554], ["Se", 0.3623, 0.8577, 0.9915], ["Se", 0.3645, 0.8572, 0.1193], ["W", 0.8623, 0.5238, 0.0553], ["Se", 0.5295, 0.1921, 0.9924], ["Se", 0.5308, 0.1916, 0.1198], ["W", 0.0316, 0.8572, 0.054], ["Se", 0.6955, 0.5229, 0.9912], ["Se", 0.6972, 0.5254, 0.1192], ["W", 0.0304, 0.3591, 0.0551], ["Se", 0.6953, 0.0254, 0.9903], ["Se", 0.6974, 0.0238, 0.1185], ["Al", 0.1739, 0.5874, 0.6431], ["O", 0.7489, 0.8019, 0.5725], ["O", 0.8174, 0.7646, 0.2223], ["O", 0.7987, 0.1841, 0.539], ["O", 0.3306, 0.2351, 0.5215], ["O", 0.7189, 0.7875, 0.6916], ["La", 0.8281, 0.9881, 0.7429], ["O", 0.859, 0.6688, 0.6403], ["O", 0.5915, 0.3166, 0.265], ["Al", 0.4457, 0.2407, 0.5693], ["O", 0.2999, 0.454, 0.4904], ["O", 0.2527, 0.8348, 0.4056], ["O", 0.5023, 0.0921, 0.775], ["O", 0.1916, 0.6994, 0.6944], ["Al", 0.0243, 0.0194, 0.4539], ["O", 0.0603, 0.5953, 0.5993], ["O", 0.3527, 0.4335, 0.5924], ["Al", 0.1656, 0.6625, 0.3959], ["O", 0.3847, 0.5314, 0.8471], ["Al", 0.3897, 0.9655, 0.4389], ["Al", 0.8242, 0.9676, 0.3689], ["O", 0.9905, 0.029, 0.3875], ["Al", 0.1594, 0.4309, 0.4523], ["Al", 0.6029, 0.0523, 0.3676], ["Al", 0.3333, 0.5298, 0.3591], ["O", 0.993, 0.6187, 0.3902], ["Al", 0.2093, 0.9834, 0.6163], ["Al", 0.572, 0.094, 0.7103], ["O", 0.9764, 0.8817, 0.7229], ["O", 0.272, 0.6426, 0.3513], ["O", 0.476, 0.6049, 0.4038], ["O", 0.3405, 0.7053, 0.6264], ["Al", 0.0961, 0.1222, 0.8421], ["La", 0.1051, 0.7535, 0.5115], ["O", 0.2081, 0.3941, 0.393], ["Al", 0.689, 0.487, 0.7948], ["La", 0.5124, 0.6666, 0.6079], ["O", 0.7052, 0.5548, 0.378], ["La", 0.4688, 0.3083, 0.345], ["O", 0.605, 0.592, 0.4942], ["O", 0.1104, 0.0089, 0.8024], ["O", 0.7718, 0.5686, 0.8494], ["O", 0.9816, 0.4905, 0.865], ["O", 0.0782, 0.2618, 0.5535], ["O", 0.9868, 0.3081, 0.4578], ["Al", 0.8637, 0.606, 0.348], ["O", 0.4846, 0.9343, 0.3284], ["O", 0.0337, 0.0095, 0.8938], ["Al", 0.3256, 0.2053, 0.4552], ["Al", 0.446, 0.9605, 0.5524], ["O", 0.7514, 0.175, 0.7054], ["O", 0.5578, 0.0075, 0.4317], ["Al", 0.764, 0.339, 0.7178], ["O", 0.5342, 0.8724, 0.5516], ["Al", 0.9407, 0.6218, 0.8498], ["O", 0.8921, 0.46, 0.6824], ["Al", 0.0698, 0.2827, 0.7599], ["Al", 0.5916, 0.6481, 0.7275], ["O", 0.2398, 0.1664, 0.3435], ["Al", 0.1772, 0.7304, 0.7569], ["Al", 0.3509, 0.3717, 0.8144], ["O", 0.5392, 0.7142, 0.7747], ["O", 0.8398, 0.4559, 0.3208], ["O", 0.154, 0.5808, 0.4536], ["La", 0.2523, 0.9812, 0.8538], ["O", 0.7437, 0.3683, 0.7827], ["Al", 0.9411, 0.196, 0.5098], ["O", 0.4165, 0.7013, 0.263], ["O", 0.2223, 0.8137, 0.2935], ["O", 0.2354, 0.8929, 0.7761], ["O", 0.9864, 0.3713, 0.7732], ["O", 0.859, 0.6387, 0.5398], ["Al", 0.1256, 0.214, 0.3707], ["O", 0.0452, 0.7794, 0.8802], ["Al", 0.1609, 0.9776, 0.7378], ["O", 0.7358, 0.3867, 0.4876], ["O", 0.1361, 0.4238, 0.6579], ["O", 0.2364, 0.6286, 0.791], ["Al", 0.4049, 0.6864, 0.8123], ["O", 0.9909, 0.1738, 0.8148], ["Al", 0.542, 0.9968, 0.8199], ["Al", 0.7249, 0.3017, 0.2933], ["La", 0.6774, 0.8605, 0.4965], ["O", 0.7292, 0.8257, 0.4053], ["O", 0.4471, 0.3606, 0.4304], ["La", 0.1444, 0.9319, 0.3616], ["O", 0.6473, 0.7034, 0.3094], ["Al", 0.2542, 0.3356, 0.5423], ["O", 0.4812, 0.9404, 0.6845], ["O", 0.0177, 0.6381, 0.7875], ["O", 0.5497, 0.5437, 0.2194], ["O", 0.1642, 0.1828, 0.4445], ["Al", 0.4661, 0.224, 0.7535], ["La", 0.8207, 0.2546, 0.8404], ["O", 0.3132, 0.914, 0.5972], ["Al", 0.8806, 0.7699, 0.5827], ["O", 0.8038, 0.3738, 0.5942], ["Al", 0.0672, 0.5188, 0.8067], ["O", 0.7754, 0.0912, 0.3652], ["O", 0.561, 0.1094, 0.872], ["O", 0.0297, 0.2395, 0.3251], ["O", 0.3352, 0.9132, 0.5007], ["O", 0.7208, 0.6019, 0.7435], ["O", 0.4304, 0.8367, 0.8403], ["Al", 0.4975, 0.6093, 0.2694], ["Al", 0.6417, 0.6668, 0.376], ["O", 0.7064, 0.0414, 0.8039], ["O", 0.0106, 0.1744, 0.7068], ["O", 0.9196, 0.7681, 0.3217], ["O", 0.3147, 0.1621, 0.6155], ["La", 0.9275, 0.2755, 0.6299], ["O", 0.3, 0.1574, 0.7357], ["O", 0.6392, 0.2233, 0.3542], ["O", 0.9029, 0.0338, 0.4891], ["Al", 0.3621, 0.7824, 0.3044], ["Al", 0.3211, 0.8457, 0.6585], ["Al", 0.6953, 0.5106, 0.5185], ["O", 0.8414, 0.9697, 0.3], ["Al", 0.8943, 0.5349, 0.6227], ["O", 0.061, 0.8909, 0.4575], ["Al", 0.8704, 0.1451, 0.3021], ["Al", 0.7079, 0.2757, 0.5428], ["O", 0.5323, 0.1448, 0.5546], ["O", 0.5905, 0.3971, 0.5649], ["O", 0.7887, 0.208, 0.267], ["O", 0.4753, 0.5372, 0.6848], ["O", 0.2678, 0.2349, 0.8555], ["Al", 0.4577, 0.5028, 0.4582], ["O", 0.361, 0.0971, 0.4205], ["O", 0.5812, 0.2584, 0.702], ["O", 0.2444, 0.3687, 0.7662], ["O", 0.0571, 0.89, 0.5807], ["Al", 0.8134, 0.8071, 0.2849], ["O", 0.2121, 0.9318, 0.6787], ["La", 0.8367, 0.367, 0.4125], ["O", 0.5043, 0.3745, 0.7919], ["O", 0.4053, 0.4752, 0.3134], ["La", 0.2868, 0.3287, 0.672], ["Al", 0.8427, 0.7324, 0.6996], ["H", 0.5967, 0.3858, 0.2421], ["H", 0.8355, 0.8323, 0.1971], ["H", 0.6432, 0.6084, 0.2111], ["H", 0.1525, 0.7554, 0.2701], ["H", 0.9985, 0.8284, 0.8895], ["H", 0.5578, 0.0764, 0.9061], ["H", 0.0202, 0.0392, 0.9264], ["H", 0.4154, 0.5422, 0.882]]}, "definitions": "The barrier for holes is the channel's valence edge less the insulator's, and that for electrons is the insulator's conduction edge less the channel's. By our own rule, the glass's valence edge passes over one filled level for every 20 anions, which in oxides usually puts it 0.2 to 0.7 eV under the highest, and with nitrogen can put it further. Its conduction edge passes over up to as many empty levels that are spread over fewer than ten atoms.", "run_times": ["r²SCAN and HSE06 on the channel in our DFT code, 2 runs (3 to 12 atoms): 24 to 45 s each on 16 vCPUs (AMD EPYC, Intel Xeon).", "melt, quench and vibrations of the glass with PET-MAD, 6 runs (115 atoms): 1,783 to 2,730 s each on 4 vCPUs (AMD EPYC).", "r²SCAN relaxation of the glass in our DFT code, 6 runs (115 atoms): 101 to 402 s each on 16 vCPUs (AMD EPYC, Intel Xeon).", "levels of the glass in our DFT code, once with HSE06 and twice with dielectric-dependent PBE0, 6 runs (115 atoms): 206 to 384 s each on 16 vCPUs (AMD EPYC, Intel Xeon).", "melt and quench of the film with PET-MAD, 16 runs (147 atoms): 1,744 to 4,597 s each on 4 vCPUs (AMD EPYC).", "relaxation of the sheet on the film with PET-MAD and D3, 16 runs (183 atoms): 332 to 1,284 s each on 4 vCPUs (AMD EPYC, Intel Xeon).", "r²SCAN+rVV10 relaxation of the stack in our DFT code, 16 runs (183 atoms): 75 to 188 s each on 16 vCPUs (AMD EPYC, Intel Xeon)."]}